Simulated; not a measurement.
{"formula": "LaAu7Ga5", "space_group": "Imm2", "property": "optical response and colour of a metal", "method": {"name": "r²SCAN", "program": "dft", "known_error": "In our tests on 21 metals, its reflectance near 633 nm missed the measured one by 4 percentage points in the median, but by 19 to 28 in copper, TiN and AuAl₂, and in an earlier test by 38 in VN."}, "notes": ["The spectrum is that of independent particles, without local fields or spin–orbit coupling. The free electrons' damping isn't calculated, but taken as 0.1 eV. The transitions between bands are smeared by 0.1 eV, and their lifetimes, which would smooth peaks and dips, are left out.", "A reflectance is a flat surface's at normal incidence, and the colour is that of its mirror reflection in daylight. They and ε are means over polarisations. The film is free-standing and has that mean ε, and the sunlight is AM1.5G. The sphere is far smaller than the wavelength, and a value for a range is a mean over photon energy.", "r²SCAN puts the filled d bands of Au too high, so any transitions from them begin too low, in a true metal by some tenths of an eV. r²SCAN misplaces the f levels of La, so the transitions from or to them are unreliable.", "The lowest plasmon is taken as the first energy at which ε₁ rises through zero with an ε₂ under 2, or under 5 if that zero is sharp. The strongest peak of energy loss can lie far higher. Over 8 eV ε₁ often grazes zero, so the plasmon can be many eV wide, and another zero could have counted. Its energy hasn't been tested against measurement."], "values": {"unscreened_plasma_energy_of_free_electrons_eV": 3.98, "least_unscreened_plasma_energy_over_polarisations_eV": 3.25, "polarisation_of_plasmon_and_onset": "along a", "lowest_plasmon_eV": 11.99, "interband_onset_eV": null, "reflectance_percent": {"450 nm": 65, "550 nm": 73, "633 nm": 75, "650 nm": 76}, "permittivity_at_633_nm": {"ε1": -20, "ε2": 21}, "interband_ε2": {"0.5 eV": 165, "0.75 eV": 101, "1 eV": 70, "1.25 eV": 51, "1.5 eV": 37, "2 eV": 20, "3 eV": 9.4, "5 eV": 6.1}, "plasmonic_quality_−ε1/ε2_at_633_nm": 0.96, "colour_CIELAB": {"L*": 88, "a*": 0, "b*": 6, "C*": 6}, "sunlight_absorbed_by_an_opaque_piece_percent": 26, "daylight_through_a_10_nm_film_percent": 22, "width_of_hyperbolic_range_eV": 0.0, "absorption_of_a_small_sphere_in_water_um2_per_um3": {"400 to 700 nm": 16, "700 to 1350 nm": 2.5}, "mean_interband_ε2_from_800_to_2500_nm": 78}, "structure": {"cell": {"a": 5.52, "b": 9.45, "c": 9.101}, "sites": [["La", "2a", 0, 0, 0], ["Au", "2a", 0, 0, 0.3282], ["Au", "2a", 0, 0, 0.6606], ["Au", "2b", 0, 0.5, 0.2746], ["Au", "4d", 0, 0.3019, 0.5188], ["Au", "4d", 0, 0.3403, 0.9896], ["Ga", "2b", 0, 0.5, 0.742], ["Ga", "8e", 0.2427, 0.257, 0.2561]], "relaxed_in": "r²SCAN", "starting_structure": "a calculated one from the Alexandria database"}, "ground_state": {"method": "r²SCAN", "program": "dft", "energy_above_hull_meV_per_atom": 93, "magnetic_order": "none"}, "notes_on_the_results": {"notes": ["The free electrons' plasma energy is 3.98 eV (5.1 along a, 3.3 along b and 3.4 along c). The plasmon is given for light polarised along a, where the crystal conducts best. With the transitions between bands, the lowest plasmon lies at 11.99 eV, where that polarisation's ε₁ rises through zero and ε₂, with the free electrons' part, is 1.6.", "For light polarised along a, the ε₂ of the transitions between bands is already over 1 at 0.3 eV, the lowest energy that is looked at, so no onset is given. A clear window, in which it stays under 1 just above the plasmon, is looked for only where the plasmon lies under 5 eV.", "At 633 nm, depending on the polarisation, it reflects 79% along a, 77% along b and 70% along c, a contrast of 9 points.", "The absorption of a small sphere of it in water has no strong, clear peak between 0.5 and 5 eV, but rises to 84 μm² per μm³ by 5 eV. The sphere's plasmon needs ε₁ near −3.5 and a small ε₂.", "From 0.3 eV, the lowest energy that is looked at, to 0.49 eV, ε₁ is negative for one polarisation and positive for another. But to count as hyperbolic it has to be larger in size than ε₂ in both, and no such range is 0.05 eV wide. Within that stretch it comes nearest at 0.32 eV, where ε is −120 + 301i along a, 34 + 196i along b and 12 + 203i along c."]}, "run_times": {"this_property": ["r²SCAN single point with independent-particle optics (13 atoms, 256 k-points, 128-point k-mesh for the optics, 189 bands, k·p interpolation between the k-points): 4.9 min on 4 vCPUs (Intel Xeon)."]}}